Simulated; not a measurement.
{"formula": "Sr2CaBN3", "space_group": "P4/mmm", "property": "point defect", "of": {"defect": "N vacancy", "site": ["N", "1a", 0, 0, 0]}, "method": {"name": "r²SCAN supercell at one k-point, searched from several starting structures in PBEsol, corrected for its size, and set against HSE06's band edges", "program": "VASP 6.6.1, with our DFT code for the band edges and the permittivity, and pydefect 0.10.1 for the correction", "known_error": "Seven anion vacancies' levels were 0.6 eV from measured ones on average; formation energies were 0.5 eV off for Schottky and Frenkel pairs, nearly all in halides, and a like calculation of neutral oxygen vacancies was 0.8 eV off."}, "notes": ["The remaining notes are on the crystal's structure and ground state.", "The gap in r²SCAN is typically 20 to 30% too narrow, by our tests."], "caution": "Some of these results are doubtful; see the notes after them.", "structure": {"cell": {"a": 3.716, "c": 8.379}, "sites": [["Sr", "2g", 0, 0, 0.2849], ["Ca", "1c", 0.5, 0.5, 0], ["B", "1d", 0.5, 0.5, 0.5], ["N", "1a", 0, 0, 0], ["N", "2h", 0.5, 0.5, 0.3392]], "relaxed_in": "r²SCAN", "starting_structure": "a calculated one, made by putting other elements into a structure from the Materials Project or the Crystallography Open Database and relaxing it with the learned potential PET-OMat"}, "values": {"host_band_gap_eV": 1.7, "stable_charges": [3, 2, 1, 0], "further_charges_may_be_stable": true, "transition_levels": [{"charges": "+3/+2", "above_valence_band_eV": 0.36, "below_conduction_band_eV": 1.34}, {"charges": "+2/+1", "above_valence_band_eV": 1.32, "below_conduction_band_eV": 0.38}, {"charges": "+1/0", "above_valence_band_eV": 1.7, "below_conduction_band_eV": 0.0, "kind": "shallow donor"}], "formation_energy_with_fermi_level_at_valence_band_top_eV": {"+3": -2.34, "+2": -1.98, "+1": -0.66, "0": 1.03}, "formation_energy_with_fermi_level_in_mid_gap_eV": -0.29, "growth_for_these_energies": {"favours_the_defect": "most", "chemical_potentials_from_elements_at_0_K_eV": {"N": -1.73}, "in_equilibrium_with": ["the phases into which the crystal would decompose, in its place", "solid Sr₃BN₃ (structure by analogy)", "solid Sr₂N from the Materials Project", "solid Sr₃B₂N₄ from OQMD"]}, "opposite_growth": {"chemical_potentials_from_elements_at_0_K_eV": {"N": -1.03}, "in_equilibrium_with": ["the phases into which the crystal would decompose, in its place", "N₂ gas at 1000 K and 1 bar"], "adds_to_formation_energy_eV": 0.7}, "unpaired_electrons": {"+3": 0, "+2": 1, "+1": 0}, "capture_of_a_carrier": {"charge_before": 1, "captures": "hole", "zero_phonon_line_eV": 1.32, "relaxation_energy_eV": 0.48, "mean_phonon_energy_meV": 41, "huang_rhys_factor": 11.6, "classical_barrier_to_nonradiative_capture_eV": 0.37, "emission_peak_if_radiative_eV": 0.84, "emission_width_at_300_K_eV": 0.41}}, "ground_state": {"method": "r²SCAN", "program": "our DFT code", "energy_above_hull_meV_per_atom": 18, "magnetic_order": "none"}, "notes_on_the_results": {"notes": ["Charges from +3 to +1 were calculated, in a supercell of 56 atoms whose images lie 10.5 Å apart. There, at one mean-value k-point, away from Γ, VASP relaxed seven defect structures with PBEsol, and then, with r²SCAN, the best at each charge that the defect held. A relaxation stops, often at its first step in the second functional, once it is predicted to gain under 4 meV more in the first or 8 meV in the second, and that gain is counted. One that runs out of steps may have up to 50 meV left. The size correction (after Kumagai and Oba) uses a static permittivity of 24 to 124 by axis. Of two sites it is on the one that is lowest at a charge of +3, by 2.88 eV in PBEsol. Its other charges were started only there, and on another site its levels may differ.", "Aligned by the mean electrostatic potential, HSE06's valence-band top lies 0.41 eV below r²SCAN's, and its conduction-band bottom 0.04 eV above r²SCAN's, whose gap is 1.25 eV with the supercell's settings. Unless it is said below, a deep level stays put while those edges move, so its depth changes by that edge's shift.", "The level (+1/0) is shallow: no supercell had that charge, and a hydrogen-like model with a calculated band mass of 0.34 free-electron masses binds it by under 0.01 eV.", "At a charge of +3, its 2 nearest Sr (at first 2.39 Å away) move about 0.05 Å inwards, and its 4 nearest Ca (at first 2.63 Å away) move about 0.3 Å outwards. At a charge of +2, with one unpaired electron and 51% of the atoms' spin on two Sr and two N, its 2 nearest Sr (at first 2.39 Å away) move about 0.1 Å inwards, and its 4 nearest Ca (at first 2.63 Å away) move about 0.25 Å outwards. At a charge of +1, its 2 nearest Sr (at first 2.39 Å away) move about 0.05 Å inwards, and its 4 nearest Ca (at first 2.63 Å away) move about 0.2 Å outwards.", "These energies put the crystal 18 meV per atom above its competing phases of other formulas, which is within the functional's error, so it is taken as level with them, which narrows the chemical potentials' range or fixes them.", "At a charge of +1 the defect can capture a hole from the valence-band top, which frees 1.32 eV. The atoms then move, by 3.1 amu^½ Å in mass-weighted distance, and give 0.48 eV to phonons, so the emission peaks at 0.84 eV. Of that relaxation, 0.34 eV is the correction for the cell's size, mostly for the ions' polarisation beyond it. The motion and its forces are only those within the cell. By the forces that set off that motion, the phonons' mean energy is 41 meV, and so the Huang–Rhys factor is 12. That makes the band 0.33 eV wide at half its height in the cold, and 0.41 eV at 300 K. The two states' parabolas cross 0.37 eV up, which is the classical barrier to capture without light. Any error in HSE06's gap passes into these energies. Stiff modes rule the phonons' mean energy, so the Huang–Rhys factor is a lower bound. In our tests in GaN, this method's emission peaks were 0.15 to 0.9 eV too low.", "No run was made at a charge of 0, so a deeper state there isn't ruled out. No run was made at a negative charge, since the search stops where PBEsol shows no level of the defect's own for more electrons, so such a state isn't ruled out. No search was made for a distortion that traps its electron on the host's atoms, and one so light is taken to stay free.", "N₂ is taken as no richer than at 1000 K and 1 bar, and all else is at 0 K. With the Fermi level less than 0.99 eV above the valence-band top its energy is below zero, so it would form until it had pushed the Fermi level back.", "The level (+3/+2) lies inside r²SCAN's own valence band, and would leave the gap if it moved with that edge to HSE06's."]}, "run_times": {"this_property": ["Our DFT code, r²SCAN single point (7 atoms, 72 k-points): 5 s on 4 vCPUs (AMD EPYC).", "Our DFT code, HSE06 single point with band energies (7 atoms, 128 k-points, bands at 1 k-point): 24 s on 16 vCPUs (AMD EPYC).", "Our DFT code, r²SCAN single point with band energies (7 atoms, 216 k-points, bands at 4 k-points): 5 s on 4 vCPUs (AMD EPYC).", "Our DFT code, r²SCAN DFPT Γ-point phonons, permittivity and Born charges with their ground state (7 atoms, 196 k-points, further k-points of its own for the field's response): 16 s on 16 vCPUs (AMD EPYC).", "Our DFT code, r²SCAN DFPT Γ-point phonons with their ground state (7 atoms, 768 k-points): 27 s on 16 vCPUs (AMD EPYC).", "pydefect, finite-size charge corrections, 12 runs: 2 s each on 4 vCPUs (AMD EPYC), summing to 24 s.", "Its runs, timed or not, include those on the perfect crystal, and any on an element, but not those behind its hull of competing phases."]}}